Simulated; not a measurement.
{"formula": "ScIrPdIn", "space_group": "F-43m", "property": "optical response and colour of a metal", "method": {"name": "r²SCAN", "program": "dft", "known_error": "In our tests on 21 metals, its reflectance near 633 nm missed the measured one by 4 percentage points in the median, but by 19 to 28 in copper, TiN and AuAl₂, and in an earlier test by 38 in VN."}, "notes": ["The spectrum is that of independent particles, without local fields or spin–orbit coupling. The free electrons' damping isn't calculated, but taken as 0.1 eV. The transitions between bands are smeared by 0.1 eV, and their lifetimes, which would smooth peaks and dips, are left out.", "A reflectance is a flat surface's at normal incidence, and the colour is that of its mirror reflection in daylight. They and ε are means over polarisations. The film is free-standing and has that mean ε, and the sunlight is AM1.5G. The sphere is far smaller than the wavelength, and a value for a range is a mean over photon energy. The dip is the lowest clear local minimum from 390 to 750 nm, and its place is only rough.", "The lowest plasmon is taken as the first energy at which ε₁ rises through zero with an ε₂ under 2, or under 5 if that zero is sharp. The strongest peak of energy loss can lie far higher. Over 8 eV ε₁ often grazes zero, so the plasmon can be many eV wide, and another zero could have counted. Its energy hasn't been tested against measurement."], "structure": {"cell": {"a": 6.479}, "sites": [["Sc", "4a", 0, 0, 0], ["Ir", "4c", 0.25, 0.25, 0.25], ["Pd", "4d", 0.75, 0.75, 0.75], ["In", "4b", 0.5, 0.5, 0.5]], "relaxed_in": "r²SCAN", "starting_structure": "a calculated one from the Alexandria database"}, "values": {"unscreened_plasma_energy_of_free_electrons_eV": 5.54, "lowest_plasmon_eV": 13.14, "interband_onset_eV": null, "reflectance_percent": {"450 nm": 42, "550 nm": 40, "633 nm": 46, "650 nm": 47}, "permittivity_at_633_nm": {"ε1": -1.3, "ε2": 11}, "dip_in_reflectance": {"wavelength_nm": 410, "reflectance_percent": 39}, "interband_ε2": {"0.5 eV": 45, "0.75 eV": 51, "1 eV": 32, "1.25 eV": 13, "1.5 eV": 12, "2 eV": 10, "3 eV": 11, "5 eV": 13}, "plasmonic_quality_−ε1/ε2_at_633_nm": 0.12, "colour_CIELAB": {"L*": 71, "a*": 5, "b*": 0, "C*": 5}, "sunlight_absorbed_by_an_opaque_piece_percent": 41, "daylight_through_a_10_nm_film_percent": 39, "absorption_of_a_small_sphere_in_water_um2_per_um3": {"400 to 700 nm": 20, "700 to 1350 nm": 7.4}, "mean_interband_ε2_from_800_to_2500_nm": 30}, "ground_state": {"method": "r²SCAN", "program": "dft", "energy_above_hull_meV_per_atom": 51, "magnetic_order": "none"}, "notes_on_the_results": {"notes": ["The mean ε₁ first rises through zero at 2.12 eV, but with an ε₂ of 10 that is too damped to count as a plasmon. The lowest zero that is sharp, or has little loss, is the plasmon at 13.14 eV.", "Up to 8 eV, the mean ε₂ of the transitions between bands has a local peak of 14 at 4.8 eV. It is already over 1 at 0.3 eV, the lowest energy that is looked at, so no onset is given. A clear window, in which it stays under 1 just above the plasmon, is looked for only where the plasmon lies under 5 eV.", "The absorption of a small sphere of it in water has no strong, clear peak between 0.5 and 5 eV, but rises to 42 μm² per μm³ by 5 eV. The sphere's plasmon needs ε₁ near −3.5 and a small ε₂."]}, "run_times": {"this_property": ["r²SCAN single point with independent-particle optics (4 atoms, 1,024 k-points, 67 bands, k·p interpolation between the k-points): 27 s on 4 vCPUs (AMD EPYC)."]}}